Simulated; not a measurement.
{"formula": "Cs2Se3S2", "space_group": "C2/m", "property": "Bader charges", "method": {"name": "r²SCAN+rVV10, with Bader's analysis of the density", "program": "our DFT code", "known_error": "In our tests on over 100 crystals, our DFT code's and VASP's mean charges of an element differed by 0.01 e in the median, and by about 0.3 e at most, in perchlorates, where our DFT code's match a calculation with all the electrons."}, "notes": ["Sites are numbered by element in the order of the structure's list, and are given only where an element's atoms differ by 0.05 e or more.", "A Bader charge is not an oxidation state: in a salt it's usually smaller, and in an alloy it also counts how the atoms share the space.", "Our own script averages the atoms' charges, and gives any maximum of the density on a bond between two like atoms of a non-metal or metalloid to those atoms.", "Electrons between the atoms, as in an electride, count as an atom's unless the density has a maximum there."], "caution": "The crystal's structure or ground state is in some doubt; see the notes after the results.", "values": {"mean_charges_e": {"Cs": 0.81, "Se": -0.2, "S": -0.51}, "charges_of_unlike_sites_e": {"Se1": -0.43, "Se2": -0.09}, "mean_basin_volumes_Å3": {"Cs": 39.2, "Se": 32.9, "S": 31.5}}, "structure": {"cell": {"a": 17.818, "b": 5.239, "c": 5.296, "beta": 101.37}, "sites": [["Cs", "4i", 0.3843, 0, 0.6668], ["Se", "2a", 0, 0, 0], ["Se", "4i", 0.231, 0, 0.0318], ["S", "4i", 0.1155, 0, 0.7958]], "relaxed_in": "r²SCAN+rVV10", "starting_structure": "a calculated one from the Alexandria database"}, "ground_state": {"method": "r²SCAN+rVV10", "program": "our DFT code", "energy_above_hull_meV_per_atom": 79, "magnetic_order": "none"}, "notes_on_the_results": {"notes": ["The remaining notes are on the crystal's structure and ground state.", "The ground state's bands, in r²SCAN+rVV10, touch or overlap only slightly, and that functional can close a real gap."]}, "run_times": {"this_property": ["Our DFT code, r²SCAN+rVV10 single point with Bader charges (7 atoms, 392 k-points): 16 s on 16 vCPUs (Intel Xeon)."]}}